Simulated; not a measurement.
{"formula": "TaGe2", "space_group": "P6_222", "property": "thermal expansion", "method": {"name": "the quasi-harmonic approximation to first order (Grüneisen's relation), by finite displacements in r²SCAN", "program": "The DFT code for the forces and stresses, with our own scripts for the phonons and their sums", "known_error": "In our test of r²SCAN on 24 metals, mostly elements, the mean coefficient near 300 K was typically 10% from the measured one, and nine in ten were within 27%, while along an axis r²SCAN and PBEsol differed by up to 7 × 10⁻⁶/K in seven metals, and by 17 in a layered one."}, "notes": ["The phonons are frozen waves at one special wavevector, in a supercell of 18 atoms, with the crystal pulled and pushed by up to 0.8%.", "The modes and the stiffness are kept as at 0 K, so above 300 K a real crystal's coefficient usually rises further than these do.", "The full quasi-harmonic approximation, which lets the crystal soften as it swells, is no surer than the first order. Here the full approximation takes each frequency as a straight line in the strain. In our test on seven cubic crystals, a fifth to a third of its rise over the first-order value came from that simplification.", "In our test, a finer set of wavevectors typically moved the Grüneisen parameter of a group of modes by under 0.1, but by up to 0.4, and its mean frequency by up to 6%.", "The listed modes are at the volume of 0 K, and their Grüneisen parameters are for pressure from all sides. A single mode's is less sure than a group's, above all at a low frequency.", "In a metal the axes are much less sure than their mean.", "Left out are defects, melting and other changes of phase, and any anharmonicity beyond the modes' shift with strain.", "A mean coefficient is over the directions, and at one temperature unless a range is named. The bulk moduli are Reuss's bound. Those at 0 and 300 K are the static lattice's at those temperatures' volumes, so they have only the softening that comes from swelling. The modes are grouped by frequency, and their Grüneisen parameters are weighted by heat capacity. Those, the thermal pressures and any compliances are at the volume of 0 K with zero-point motion, and the mean coefficient is the thermal pressure over three times the modulus there.", "The values leave out spin–orbit coupling."], "values": {"mean_linear_expansion_at_300_K_1e-6_per_K": 9.5, "expansion_by_axis_at_300_K_1e-6_per_K": {"a": 10.0, "b": 10.0, "c": 8.6}, "thermal_pressure_by_axis_at_300_K_MPa_per_K": {"a": 4.4, "b": 4.4, "c": 5.1}, "compliances_at_0_K_per_TPa": {"S11 + S12": 2.95, "S13": -0.57, "S33": 2.65}, "mean_linear_expansion_by_temperature_1e-6_per_K": {"100 K": 6.5, "200 K": 8.9, "300 K": 9.5, "400 K": 9.8, "500 K": 9.9, "700 K": 10.0, "1000 K": 10.1, "1300 K": 10.1}, "mean_linear_expansion_from_300_to_1000_K_1e-6_per_K": 9.9, "fully_quasi_harmonic_expansion_at_300_K_1e-6_per_K": 10.0, "mean_gruneisen_parameter_at_300_K": 1.85, "mean_frequency_by_third_of_the_modes_cm-1": {"lowest": 114, "middle": 155, "highest": 226}, "gruneisen_parameter_by_third_of_the_modes": {"lowest": 2.0, "middle": 2.0, "highest": 1.6}, "part_of_mean_expansion_by_third_of_the_modes_1e-6_per_K": {"lowest": 3.5, "middle": 3.4, "highest": 2.7}, "thermal_pressure_at_300_K_MPa_per_K": 4.6, "zero_point_swelling_percent_of_volume": 0.35, "volume_at_300_K_Å3_per_atom": 16.19, "density_at_300_K_g_per_cm3": 11.16, "static_bulk_modulus_GPa": 162, "bulk_modulus_at_0_K_GPa": 159, "bulk_modulus_at_300_K_GPa": 156, "heat_capacity_at_constant_pressure_at_300_K_J_per_K_mol_atoms": 24.2, "specific_heat_at_300_K_J_per_g_K": 0.223, "electrons_part_of_heat_capacity_J_per_K_mol_atoms": 0.2, "calculated_wavevectors": [{"at": "L", "modes_as_cm-1_and_gruneisen_parameter": [[102, 1.8], [107, 2.1], [108, 2.5], [109, 1.9], [114, 2.1], [119, 1.9], [123, 1.7], [123, 1.9], [125, 1.9], [129, 2.0], [132, 2.0], [139, 2.2], [149, 1.9], [155, 1.6], [162, 1.8], [172, 2.38], [173, 1.71], [189, 1.97], [197, 1.69], [212, 1.63], [214, 1.65], [224, 1.62], [227, 1.83], [228, 1.53], [239, 1.66], [241, 1.6], [251, 1.61]]}]}, "measured": ["Measured: density 11.28 g/cm³ (CrSi2 type, pycnometric).", "Measured: density 11.392 g/cm³ (CrSi2 type, X-ray density).", "Measured: volume 15.79 Å³/atom (diffraction)."], "structure": {"cell": {"a": 4.97, "c": 6.744}, "sites": [["Ta", "3c", 0.5, 0, 0], ["Ge", "6i", 0.1636, 0.3272, 0]], "relaxed_in": "r²SCAN", "starting_structure": "a measured one from the Crystallography Open Database"}, "ground_state": {"method": "r²SCAN", "program": "dft", "energy_above_hull_meV_per_atom": 26, "magnetic_order": "none"}, "notes_on_the_results": {"notes": ["The wavevectors were chosen by the learned potentials PET-OMAD and PET-MAD, which give 9.5 and 12.2 × 10⁻⁶/K for the mean coefficient at 300 K, on structures that the potentials relaxed and DFT didn't. In our tests such a set typically missed a denser one's mean coefficient by 1%, and one time in ten by 4%, and an axis by three times as much.", "No mode at these wavevectors has a negative Grüneisen parameter.", "In DFT the crystal has no imaginary mode at the wavevectors that were calculated for these numbers, near the volume that zero-point motion gives it. The electrons are smeared by 0.25 eV, which can hide an instability that comes from states near the Fermi level. The crystal is stable throughout the zone in the learned potentials PET-OMAD, PET-MAD and PET-OMat, on structures that the potentials relaxed and DFT didn't.", "A separate calculation of its harmonic spectrum, by frozen waves, found no imaginary mode at its own wavevectors."]}, "run_times": {"this_property": ["The learned potential PET-OMAD, relaxation, and quasi-harmonic phonons in supercells (9-atom unit cell): 89 s on 4 vCPUs (AMD EPYC).", "The learned potential PET-MAD, relaxation, and quasi-harmonic phonons in supercells (9-atom unit cell): 2.6 min on 4 vCPUs (AMD EPYC).", "The learned potential PET-OMat, relaxation, and quasi-harmonic phonons in supercells (9-atom unit cell): 88 s on 4 vCPUs (AMD EPYC).", "r²SCAN single point, 12 runs (9 atoms, 567 k-points): 17 to 26 s each on 4 vCPUs (AMD EPYC), summing to 4.3 min.", "r²SCAN single point, 32 runs (18 atoms, 96 k-points): 13 to 40 s each on 16 vCPUs (AMD EPYC), summing to 12 min.", "Together these used 3.8 vCPU-hours."]}}